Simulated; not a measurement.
{"formula": "Zn2Ti3O8", "space_group": "P4_332", "property": "core-level shift in X-ray photoemission", "of": {"line": "Zn 2p", "reference": "zinc, in space group 194"}, "method": {"name": "r²SCAN without spin–orbit coupling, with a core electron taken out of one atom in a supercell of 52 atoms, and the valence electrons relaxed (ΔSCF). Our own script subtracts the reference crystal's result", "program": "VASP 6.6.1, with our DFT code and pydefect 0.10.1 for a charged supercell's images", "known_error": "In our tests on 16 lines of oxides with a gap, 11 shifts were 0.4 to 1.5 eV above the measured ones, by 1.1 on average, and the others, which were Ti's and those of the narrow-gap Bi₂O₂Se, were up to 0.8 below them."}, "notes": ["The hole leaves the supercell charged. The screening part includes a correction of +0.49 eV for its periodic images, with the electrons' permittivity of 4.9 that our DFT code gives in r²SCAN.", "Counted from the valence band's top, as the known error's measurements of such crystals are too, a shift tells as much of that top as of the atom's charge. Counted from the Fermi level, as most spectra are, the line would lie higher by up to that top's real distance from the conduction band. The top is r²SCAN's, whose error differs between kinds of state, so a small shift between two crystals with unlike tops may be the functional's.", "A positive shift is a higher binding energy than the reference's. The initial-state part is from the level's depth in the ground state, and the screening part is positive where the hole is screened less well than in the reference. Satellites, vibrations and surfaces are left out.", "The level's depth is from the crystal's own cell, and the screening part from two runs of the supercell with the same settings, with the hole and without. There the hole's atom is a species of its own, and the others may have softer PAW files.", "The reference was calculated at its measured structure.", "The remaining notes are on the crystal's structure and ground state.", "In a wide-gap oxide of Ti, V, Nb, Ta, Mo or W, the gap in r²SCAN is typically 0 to 15% below the measured edge of absorption, by our tests."], "caution": "The crystal's structure or ground state is in some doubt; see the notes after the results.", "structure": {"cell": {"a": 8.376}, "sites": [["Zn", "8c", 0.2566, 0.2566, 0.2566], ["Ti", "12d", 0.125, 0.3628, 0.8872], ["O", "8c", 0.3917, 0.3917, 0.3917], ["O", "24e", 0.1071, 0.1397, 0.3912]], "relaxed_in": "r²SCAN", "starting_structure": "a calculated one from the Open Quantum Materials Database"}, "values": {"binding_energy_from_the_valence_band_top_eV": 1019.16, "binding_energy_shift_eV": -2.64, "initial_state_part_eV": -4.44, "screening_part_eV": 1.79, "counted_from": "the valence band's top", "reference_counted_from": "the Fermi level"}, "ground_state": {"method": "r²SCAN", "program": "our DFT code", "energy_above_hull_meV_per_atom": 0, "magnetic_order": "none"}, "notes_on_the_results": {"notes": ["The remaining notes are on the crystal's structure and ground state.", "Learned potentials relaxed some other structures of this formula and put them higher, and DFT didn't calculate them, so one may still be lower."]}, "run_times": {"this_property": ["Our DFT code, r²SCAN DFPT permittivity and Born charges with their ground state (52 atoms, 3×3×3 k-mesh, 4×4×4 k-mesh for the field's response in a reduced basis): 2.4 min on 16 vCPUs (AMD EPYC).", "pydefect, image-charge correction: 1 s on 4 vCPUs (Intel Xeon).", "Its runs, timed or not, include those on its reference."]}}